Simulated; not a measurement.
{"formula": "Mg2CdO3", "space_group": "Cc", "property": "surface energy and band edges", "of": {"face": "(0 0 1)", "terminations": ["Mg2Cd, with O at 0.55 Å beneath it as cut", "2 O, with O at 0.17 Å beneath it as cut"]}, "method": {"name": "r²SCAN on a slab", "program": "dft"}, "notes": ["The cut breaks 6.9 Mg–O (1.98 to 1.99 Å) and 3.4 Cd–O (2.19 Å) bonds per nm², for the two new faces together.", "The slab's two sides differ, so its energy and stress are their means, and any pair of numbers is in the order of the terminations.", "The slab is bare and stoichiometric. A learned potential (PET-OMat) chose its cut.", "The remaining notes are on the crystal's structure and ground state.", "The gap of an oxide of Zn, Cd, In or tetravalent Sn in r²SCAN is often half the real one."], "caution": "Some of these results are doubtful; see the notes after them.", "values": {"mean_surface_energy_J_per_m2": null, "ionisation_energy_eV": null, "electron_affinity_eV": null}, "structure": {"cell": {"a": 5.773, "b": 10.069, "c": 5.73, "beta": 108.78}, "sites": [["Mg", "4a", 0, 0.0827, 0], ["Mg", "4a", 0.0006, 0.2448, 0.4994], ["Cd", "4a", 0.0028, 0.4135, 0.0071], ["O", "4a", 0.3568, 0.0992, 0.1043], ["O", "4a", 0.362, 0.2666, 0.6335], ["O", "4a", 0.4041, 0.4187, 0.1359]], "relaxed_in": "r²SCAN", "starting_structure": "a calculated one from the Alexandria database", "slab": {"atoms": 36, "thickness_A": 16.3, "surface_cell": {"a": 5.77, "b": 5.8, "gamma": 60.2}}}, "ground_state": {"method": "r²SCAN", "program": "dft", "energy_above_hull_meV_per_atom": 126, "magnetic_order": "none"}, "notes_on_the_results": {"notes": ["As cut, the slab has an electric field inside, from a polar cut or from charge that passes between its sides, and it wasn't relaxed. Another termination of this face needn't have one. Such a field tilts a slab's levels, and makes its energy depend on its thickness. So its figures are unreliable, and none is given as a value.", "The remaining notes are on the crystal's structure and ground state.", "Another structure of this formula, one from OQMD in space group P-3m1, lies 72 meV per atom below the crystal."], "on_the_method": {"known_error": "None applies, since it gives no value."}}, "run_times": {"this_property": ["The learned potential PET-OMat, first guess at the structure, which DFT may not use (12 atoms): 13 s on 4 vCPUs (AMD EPYC).", "The learned potential PET-OMat, screening and relaxations of candidate slabs, 5 runs (at most 128 atoms): from 58 s (1 face) to 6.2 min (14 faces) on 16 vCPUs (AMD EPYC), summing to 13 min.", "r²SCAN relaxation in a fixed cell, 4 runs (cell with vacuum): from 12 s (36 atoms, 9 k-points, 4 steps) to 59 s (120 atoms, 3 k-points, 4 steps) on 16 vCPUs (AMD EPYC), summing to 2.1 min.", "r²SCAN single point, 17 runs: from 15 s (36 atoms, 16 k-points, cell with vacuum) to 2.7 min (60 atoms, 100 k-points, cell with vacuum) on 16 vCPUs (AMD EPYC), summing to 17 min.", "r²SCAN single point, 6 runs: from 11 s (12 atoms, 80 k-points) to 27 s (36 atoms, 9 k-points, cell with vacuum) on 4 vCPUs (AMD EPYC), summing to 1.9 min.", "r²SCAN single point with band energies, 2 runs (cell with vacuum): 69 s (48 atoms, 16 k-points, bands at 38 k-points) and 4.0 min (120 atoms, 8 k-points, bands at 22 k-points) on 16 vCPUs (AMD EPYC).", "r²SCAN single point with band energies, 2 runs (12 atoms, bands at 1 k-point): 10 s (45 k-points) and 12 s (4×4×4 k-mesh) on 4 vCPUs (AMD EPYC).", "HSE06 single point (12 atoms, 4×4×4 k-mesh): 22 s on 16 vCPUs (AMD EPYC).", "HSE06 single point, 2 runs (cell with vacuum): 48 s (36 atoms, 9 k-points) and 2.4 min (84 atoms, 3 k-points) on 16 vCPUs (AMD EPYC).", "Together these used 11 vCPU-hours.", "These runs were for 7 cuts of its faces together."]}}